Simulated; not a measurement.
{"material": "amorphous Ta₇₁Ti₂₃Ba₆ oxide", "family": "optical oxide films and glasses", "design": {"base": "Ta", "second": "Ti", "second_percent": 23, "third": "Ba", "third_percent": 6, "fourth": null, "fourth_percent": 0}, "nominal_atomic_percent": {"Ba": 1.82, "O": 69.65, "Ta": 21.55, "Ti": 6.98}, "method": "One cell of this glass, which learned potentials quenched from the melt and DFT then relaxed. One cell's values scatter about the glass's. Springs kept the hot anions from pairing. So fast a quench leaves more disorder than a real glass has, and the composition may really crystallise or unmix. VASP then calculated the cells in r²SCAN+rVV10 at one k-point, without spin. A cell counts as relaxed if no force is over 0.15 eV/Å. A learned potential proposes how the ions follow a strain or a field, and directions in which it slides are pinned. That can leave one cell's modulus a fifth too high. The moduli are Voigt's averages, an upper bound. Neighbours are counted within 1.32 times the cation's usual distance to its three nearest anions, and their means are over the cations. The mean bond length averages each kind of bond's median. The formation energy is from the elements' crystals and molecules, whose runs had their own cutoff and k-meshes, with no correction. The electrons' responses are plain r²SCAN's. The spectrum is of independent electrons on a finer mesh, with the empty bands raised by HSE06's shift. Tauc's line is fitted where α is 30,000 to 200,000 per cm, and no gap is given where it ends well below the cells' lowest transitions. The index is at 633 nm, from ε∞ in a finite field, with that spectrum's dispersion.", "check_against_measurements": {"summary": "Against measurements on dense films and bulk glasses of oxides and oxynitrides, this method's mean error, and its root-mean-square error in a change, were: density 1% low and 5% (45 cases); Young's modulus 18% low and 21% (29 cases); index 1% high and 3% (34 cases); dielectric constant κ 3% low and 37% (76 cases); Tauc gap 13% low and 23% (31 cases, and 1 with no value). Over amorphous materials of all sorts, they were 1% high and 2% for 50 bond lengths, and 1% high and 13% for 53 coordination numbers. No formation energy or thermal conductivity was compared.", "properties": {"density": {"bar": "met", "least_change_taken_as_resolved": "12%"}, "Young's modulus": {"bar": "missed, with an error in a change of 21% (23% among films), against a bar of 11% and 64% for predicting no change", "least_change_taken_as_resolved": "26%"}, "refractive index": {"bar": "missed, with an error in a change of 4.1% among films, against a bar of 3.5% and 19% for predicting no change", "least_change_taken_as_resolved": "7%"}, "dielectric constant κ": {"bar": "missed, with an error in a change of 37% (45% among films), against a bar of 15% and 90% for predicting no change", "least_change_taken_as_resolved": "57%"}, "Tauc gap": {"bar": "missed, with an error in a change of 23%, against a bar of 9% and 39% for predicting no change", "least_change_taken_as_resolved": "26%"}, "mean bond length": {"bar": "missed, with an error in a change of 2.7% among films, against a bar of 2% and 22% for predicting no change", "least_change_taken_as_resolved": "4%"}, "mean coordination number": {"bar": "missed, with an error in a change of 13% (15% among films), against a bar of 10% and 69% for predicting no change", "least_change_taken_as_resolved": "17%"}}}, "atoms_in_the_cell": {"Ba": 2, "O": 71, "Ta": 22, "Ti": 7}, "density_g_per_cm3": 7.022, "youngs_modulus_gpa": 92.935, "mean_coordination": 5.806, "mean_bond_length_angstrom": 2.048, "formation_energy_ev_per_atom": -3.107, "bulk_modulus_gpa": 67.548, "shear_modulus_gpa": 36.569, "failures": [], "structure_from_the_learned_potential": {"cubic_cell_side_angstrom": 11.146, "positions_angstrom": {"Ba": [[6.784, 10.453, 8.588], [7.112, 4.794, 10.782]], "O": [[2.043, 10.611, 5.057], [10.358, 4.47, 6.326], [0.819, 5.506, 8.081], [6.79, 9.647, 1.927], [0.378, 0.195, 8.797], [8.872, 6.475, 5.615], [6.824, 7.257, 3.491], [0.248, 2.56, 9.251], [4.365, 8.713, 1.252], [10.171, 8.673, 4.459], [6.792, 1.176, 6.212], [5.105, 9.707, 4.012], [8.9, 7.282, 10.947], [6.563, 7.854, 7.94], [7.322, 2.271, 0.919], [8.968, 0.876, 2.13], [4.035, 7.006, 3.359], [3.004, 0.893, 7.4], [8.64, 2.658, 7.577], [9.487, 6.208, 8.496], [10.894, 1.049, 0.294], [1.448, 8.072, 3.643], [2.011, 9.365, 7.837], [0.313, 5.399, 10.686], [11.036, 1.865, 6.444], [6.582, 0.731, 3.637], [3.047, 3.436, 2.621], [3.449, 8.442, 5.778], [9.816, 2.937, 4.022], [7.348, 3.988, 5.384], [4.935, 10.517, 6.519], [9.327, 3.356, 10.718], [8.863, 1.07, 9.515], [3.192, 5.37, 5.168], [6.506, 8.509, 10.722], [2.515, 0.822, 1.829], [9.385, 10.922, 7.298], [1.168, 6.659, 6.011], [4.099, 9.058, 9.468], [3.101, 3.866, 8.373], [0.426, 7.937, 9.883], [7.699, 11.025, 0.177], [2.036, 3.47, 5.898], [1.738, 2.805, 0.141], [0.956, 8.566, 1.183], [8.456, 5.151, 3.088], [6.611, 4.662, 7.999], [5.399, 6.371, 1.211], [10.876, 6.452, 1.983], [5.068, 4.421, 3.63], [9.007, 9.459, 9.825], [3.334, 1.538, 10.052], [9.432, 9.053, 1.791], [5.953, 6.193, 5.811], [5.759, 2.09, 8.509], [0.493, 4.812, 4.092], [2.437, 5.831, 1.556], [3.536, 1.585, 4.364], [10.818, 3.59, 1.554], [3.673, 6.365, 7.553], [7.497, 9.6, 5.696], [0.835, 1.895, 3.901], [0.337, 10.76, 2.945], [2.729, 7.316, 10.601], [4.577, 3.907, 0.681], [9.594, 0.061, 4.779], [10.058, 8.311, 7.223], [4.791, 3.145, 6.287], [4.986, 1.156, 1.277], [5.224, 6.254, 9.709], [1.964, 10.39, 10.587]], "Ta": [[10.148, 1.398, 7.995], [1.15, 6.798, 0.55], [3.752, 3.421, 4.768], [8.98, 1.544, 0.153], [5.454, 8.401, 2.799], [2.622, 7.199, 4.744], [10.456, 6.248, 6.898], [4.204, 5.223, 2.094], [3.913, 2.191, 8.368], [6.946, 2.998, 6.914], [7.436, 5.82, 4.658], [5.649, 6.338, 7.711], [11.074, 8.965, 2.759], [9.349, 9.605, 5.9], [4.728, 7.794, 10.723], [3.057, 10.231, 6.536], [3.389, 2.363, 1.082], [1.223, 0.963, 10.265], [6.684, 0.618, 1.792], [8.163, 9.035, 0.374], [10.313, 4.826, 2.815], [2.326, 5.138, 7.099]], "Ti": [[9.809, 7.822, 9.418], [0.029, 3.665, 10.832], [0.099, 3.282, 5.239], [6.227, 10.895, 5.2], [10.142, 1.131, 3.499], [2.158, 8.918, 9.592], [2.066, 0.677, 3.602]]}}, "structure_relaxed_by_dft": {"cubic_cell_side_angstrom": 11.063, "positions_angstrom": {"Ba": [[6.715, 10.4, 8.544], [7.128, 4.813, 10.781]], "O": [[1.952, 10.545, 5.055], [10.345, 4.367, 6.323], [0.833, 5.541, 8.067], [6.741, 9.623, 1.934], [0.366, 0.147, 8.752], [8.823, 6.311, 5.506], [6.77, 7.217, 3.443], [0.339, 2.541, 9.091], [4.261, 8.698, 1.248], [10.12, 8.543, 4.46], [6.797, 1.135, 6.2], [5.005, 9.675, 3.977], [8.737, 7.202, 10.872], [6.691, 7.753, 7.957], [7.306, 2.317, 0.891], [8.892, 0.891, 2.104], [4.025, 6.957, 3.365], [2.916, 0.864, 7.457], [8.646, 2.662, 7.523], [9.378, 6.082, 8.44], [10.846, 1.075, 0.274], [1.49, 8.042, 3.613], [1.877, 9.244, 7.738], [0.259, 5.389, 10.61], [10.973, 1.734, 6.297], [6.484, 0.79, 3.624], [3.119, 3.434, 2.661], [3.45, 8.4, 5.766], [9.743, 2.934, 3.986], [7.257, 3.911, 5.341], [4.869, 10.493, 6.496], [9.279, 3.316, 10.466], [8.815, 1.01, 9.396], [3.177, 5.298, 5.14], [6.39, 8.551, 10.629], [2.517, 0.865, 1.783], [9.312, 10.811, 7.211], [1.135, 6.612, 5.96], [4.024, 8.974, 9.316], [3.12, 3.88, 8.384], [0.358, 7.881, 9.835], [7.653, 10.973, 0.166], [2.061, 3.401, 5.9], [1.73, 2.85, 0.145], [0.959, 8.537, 1.159], [8.31, 5.068, 2.975], [6.577, 4.626, 7.957], [5.346, 6.409, 1.21], [10.772, 6.434, 2.027], [5.13, 4.442, 3.669], [8.934, 9.38, 9.751], [3.358, 1.598, 10.007], [9.345, 8.987, 1.792], [5.906, 6.197, 5.785], [5.778, 2.06, 8.507], [0.523, 4.745, 4.042], [2.418, 5.784, 1.584], [3.532, 1.521, 4.347], [10.622, 3.573, 1.482], [3.664, 6.354, 7.493], [7.369, 9.473, 5.63], [0.851, 1.895, 3.804], [0.328, 10.675, 2.918], [2.675, 7.249, 10.511], [4.594, 3.925, 0.709], [9.438, 0.014, 4.687], [9.923, 8.19, 7.192], [4.739, 3.048, 6.316], [4.981, 1.161, 1.191], [5.187, 6.216, 9.658], [2.004, 10.322, 10.501]], "Ta": [[10.117, 1.365, 7.905], [1.114, 6.746, 0.584], [3.742, 3.368, 4.724], [8.936, 1.544, 0.104], [5.392, 8.371, 2.766], [2.61, 7.145, 4.75], [10.363, 6.179, 6.845], [4.193, 5.229, 2.144], [3.936, 2.208, 8.256], [6.928, 2.944, 6.909], [7.313, 5.721, 4.582], [5.665, 6.307, 7.695], [10.983, 8.861, 2.748], [9.223, 9.497, 5.846], [4.644, 7.76, 10.645], [2.981, 10.162, 6.516], [3.427, 2.372, 1.008], [1.272, 0.975, 10.162], [6.673, 0.657, 1.787], [8.076, 8.968, 0.371], [10.182, 4.742, 2.818], [2.33, 5.106, 7.091]], "Ti": [[9.678, 7.728, 9.323], [0.039, 3.646, 10.681], [0.154, 3.237, 5.203], [6.146, 10.82, 5.167], [10.069, 1.106, 3.467], [2.083, 8.842, 9.496], [2.055, 0.643, 3.543]]}}, "run_times": ["melt and quench on the learned potential PET-MAD-S 1.6 (with VASP's single points, to correct its pressure), 6 runs (100 to 102 atoms): 8,078 to 9,484 s each on 4 vCPUs (AMD EPYC).", "r²SCAN+rVV10 relaxation in VASP, 6 runs (100 to 102 atoms): 565 to 3,217 s each on 16 vCPUs (AMD EPYC, Intel Xeon).", "r²SCAN response to a field in VASP, 4 runs (102 atoms): 1,446 to 3,010 s each on 16 vCPUs (AMD EPYC, Intel Xeon).", "r²SCAN+rVV10 force constants in VASP, 4 runs (102 atoms): 562 to 1,010 s each on 16 vCPUs (AMD EPYC, Intel Xeon).", "r²SCAN+rVV10 elastic constants in VASP, 6 runs (100 to 102 atoms): 980 to 1,639 s each on 16 vCPUs (AMD EPYC, Intel Xeon).", "HSE06 levels in VASP, 4 runs (102 atoms): 356 to 514 s each on 16 vCPUs (AMD EPYC).", "r²SCAN optical spectrum in VASP, 4 runs (102 atoms): 656 to 1,174 s each on 16 vCPUs (AMD EPYC, Intel Xeon).", "r²SCAN response to a field in VASP (again, by damped steps, as the Born charges had missed their sum rule) (102 atoms): 4,791 s on 16 vCPUs (AMD EPYC)."]}